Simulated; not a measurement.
{"formula": "Ni6GaAs", "space_group": "P4/mmm", "property": "orbital make-up of the electronic states", "method": {"name": "r²SCAN, with Löwdin's projections of the states", "program": "our DFT code", "known_error": "In our tests on 61 crystals, our DFT code and VASP agreed within 0.05 eV on a centre and 1 point on a share nine times in ten, but another choice of orbitals often changes a share by 10 to 60% of itself, and typically moves a centre by 0.1 eV, or by 0.3 for an early metal's d and 0.7 for a metal's p."}, "notes": ["Our DFT code projects the states on free atoms' orbitals, made orthogonal by Löwdin's method, and our own script averages over energy, so counts and shares are approximate.", "A shell's centre is the mean energy of the middle 80% of its filled states, over all its element's atoms, and its marks are the means around their 10% and 90% points. Its count includes its share of the bonds, so a formally empty shell has one too.", "Energies are from the Fermi level, and states are counted down to −12 eV, or −17 for Ga 4s, Ga 4p, As 4s and As 4p. A shell may have gaps between its marks, so its centre is a mean and needn't be a level. Weight in a distant band can pull a mark far out, and the centre too.", "Densities of states are of both spins, and are converged to about 5%, except beside narrow peaks and in dips. Those at the Fermi level are averaged over about 0.1 eV, so beside a steep edge they take in its tail.", "The rest of the states lies in shells that aren't named, such as most elements' outer s, or in no orbital, as between the atoms. Most metals' empty p shells aren't projected on, so their neighbours' counts and shares take in part of that weight."], "caution": "The crystal's structure or ground state is in some doubt; see the notes after the results.", "values": {"filled_shells": {"Ni 3d": {"electrons_per_atom": 8.9, "centre_eV": -1.98, "lower_mark_eV": -3.9, "upper_mark_eV": -0.7}, "Ga 4s": {"electrons_per_atom": 1.3, "centre_eV": -7.65, "lower_mark_eV": -9.7, "upper_mark_eV": -2.4}, "Ga 4p": {"electrons_per_atom": 2.5, "centre_eV": -4.43, "lower_mark_eV": -7.7, "upper_mark_eV": -2.0}, "As 4s": {"electrons_per_atom": 1.7, "centre_eV": -12.62, "lower_mark_eV": -13.9, "upper_mark_eV": -4.8}, "As 4p": {"electrons_per_atom": 3.6, "centre_eV": -5.82, "lower_mark_eV": -7.8, "upper_mark_eV": -3.0}}, "states_at_the_fermi_level_per_eV_per_atom": 0.55, "mean_states_per_eV_per_atom_in_ranges_from_the_fermi_level": {"−1.5 to 0 eV": 2.03, "−0.3 to 0 eV": 0.85, "0 to 0.3 eV": 0.47, "0 to 1.5 eV": 0.47}, "shares_at_the_fermi_level_percent": {"Ni 3d": 94, "As 4p": 3, "Ga 4p": 1, "the rest": 2}, "states_at_the_fermi_level_per_eV_per_atom_of_its_element": {"Ni 3d": 0.69, "Ga 4s": 0.011, "Ga 4p": 0.056, "As 4s": 0.001, "As 4p": 0.13}}, "structure": {"cell": {"a": 5.009, "c": 3.531}, "sites": [["Ni", "2e", 0, 0.5, 0.5], ["Ni", "4j", 0.2499, 0.2499, 0], ["Ga", "1b", 0, 0, 0.5], ["As", "1d", 0.5, 0.5, 0.5]], "relaxed_in": "r²SCAN", "starting_structure": "a calculated one from the Alexandria database"}, "ground_state": {"method": "r²SCAN", "program": "our DFT code", "energy_above_hull_meV_per_atom": 27, "magnetic_order": "ferromagnetic", "kind_of_order_is_decided_in_this_method": false}, "notes_on_the_results": {"notes": ["Within 1.5 eV of the Fermi level the density of states, per eV and atom and averaged over about 0.1 eV, is highest (3.47) at −1.15 eV. It stays above half of that from −1.58 to −0.73 eV, which reaches beyond those 1.5 eV. Within 1.5 eV of the Fermi level it is lowest (0.29) at the upper end of that range.", "The remaining notes are on the crystal's structure and ground state.", "The magnetic order is undecided, since the lowest states are too close to rank with confidence. DFT often gives a metal weak moments that the real one lacks, so this one's may not be real."]}, "run_times": {"this_property": ["Our DFT code, r²SCAN single point with density of states (8 atoms, 490 k-points, 3,211-point k-mesh for the density of states, spin-polarised): 34 s on 16 vCPUs (AMD EPYC)."]}}